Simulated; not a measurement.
{"formula": "Ti2Co3In", "space_group": "P-3m1", "property": "plasma frequency and Fermi velocity", "method": {"name": "r²SCAN", "program": "The DFT code and BoltzTraP2 26.3.1", "known_error": "In our tests on 28 metals, its plasma frequencies missed the measured ones by 13% in the median and were mostly too high, most of all in the magnets Fe and FeSn, at 1.7 and 2.6 times the measured."}, "notes": ["BoltzTraP2 interpolated the bands from 1103 irreducible k-points. The sums over the Fermi surface are at 300 K, without spin–orbit coupling. The plasma frequency is Drude's, unscreened. All electrons are taken to have one mean free path λ, which isn't calculated. Correlations that make electrons heavier are left out.", "These are the figures of the magnetic order that is given, and can change much with that order.", "The remaining notes are on the crystal's structure and ground state.", "r²SCAN puts the magnetic metals Cr, Fe and Co too low in energy beside many of their compounds, so one that has been made can seem unstable, most of all where that element is among its competing phases.", "r²SCAN can give a metal moments that are too large, or that the real one lacks, and can choose the wrong order."], "caution": "The crystal's structure or ground state is in some doubt; see the notes after the results.", "values": {"plasma_frequency_eV": 2.44, "rms_fermi_velocity_1e5_m_per_s": 3.0, "resistivity_times_mean_free_path_1e-16_ohm_m2": 26.9, "lowest_plasma_frequency_eV": 2.38, "highest_plasma_frequency_eV": 2.54, "resistivity_times_mean_free_path_along_best_axis_1e-16_ohm_m2": 25.5, "resistivity_times_mean_free_path_along_worst_axis_1e-16_ohm_m2": 27.6, "spin_polarisation_of_current_percent": 99}, "structure": {"cell": {"a": 4.252, "c": 10.496}, "sites": [["Ti", "1a", 0, 0, 0], ["Ti", "1b", 0, 0, 0.5], ["Ti", "2d", "1/3", "2/3", 0.1697], ["Co", "2c", 0, 0, 0.237], ["Co", "2d", "1/3", "2/3", 0.418], ["Co", "2d", "1/3", "2/3", 0.9262], ["In", "2d", "1/3", "2/3", 0.6684]], "relaxed_in": "r²SCAN", "starting_structure": "a guess, made by putting other elements into another crystal's structure, and relaxing or resizing it with learned potentials"}, "ground_state": {"method": "r²SCAN", "program": "dft", "energy_above_hull_meV_per_atom": 12, "magnetic_order": "ferromagnetic", "kind_of_order_is_decided_in_this_method": false}, "notes_on_the_results": {"notes": ["The plasma frequency is 2.38 eV in the ab plane and 2.54 along c, with a root mean square of 2.44.", "The resistivity times λ is 27.6 × 10⁻¹⁶ Ω m² in the ab plane and 25.5 along c, with a harmonic mean of 26.9.", "The mean plasma frequency is 2.43 eV for the majority spin and 0.16 eV for the minority spin, which add in squares. In these sums the two spins have 0.33 and 0.01 states per eV and atom, with root-mean-square velocities of 3.05 and 1.01 × 10⁵ m/s. With one relaxation time, the current's spin polarisation is 99%, in favour of the majority spin.", "The remaining notes are on the crystal's structure and ground state.", "Learned potentials relaxed some other structures of this formula and put them higher, and DFT didn't calculate them, so one may still be lower.", "The magnetic order is undecided, since the lowest states are too close to rank with confidence."]}, "run_times": {"this_property": ["r²SCAN single point with band energies, 9 runs (12 atoms, 576 k-points, spin-polarised): from 20 s (bands at 68 k-points) to 47 s (bands at 320 k-points) on 16 vCPUs (AMD EPYC), summing to 5.3 min.", "BoltzTraP2, band interpolation and Boltzmann transport, 4 runs (12 atoms, 11 bands): from 6 s (68 irreducible k-points) to 13 s (1,103 irreducible k-points) on 4 vCPUs (AMD EPYC), summing to 33 s.", "Together these used 87 vCPU-minutes."]}}